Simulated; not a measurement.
{"property": "core-level binding energies and their shifts (XPS)", "surface": "amorphous HfO₂ with 6.7 OH per nm²", "species": "Ru(EtCp)2 (bis(ethylcyclopentadienyl)ruthenium), adsorbed whole. No atom of it is within bonding distance of the surface, and it has no ordinary hydrogen bond.", "structure_from": "r²SCAN+rVV10 in our DFT code relaxed it, after a search with a learned potential. It's the lowest structure found in which the adsorbate stays whole, and its reactions, which may lead lower, weren't searched for. In that functional it lies at -1.40 eV from the clean slab and the free adsorbate.", "series": ["Core levels after adsorption of compounds of Ru on amorphous HfO₂ with 6.7 OH per nm², changing the ligands", "Core levels after adsorption of Ru(EtCp)2 on hydroxylated amorphous oxides, changing the oxide", "Core levels after adsorption of Ru(EtCp)2 on hydroxylated HfO₂, changing its form and face"], "slab": "The slab was cut from a glass that the learned potential PET-MAD-S 1.6 quenched from the melt, and that r²SCAN+rVV10 relaxed to zero stress. Its lower part is held, and carries three split water molecules. That potential placed the water, and annealed the slab, and r²SCAN+rVV10 then chose among several forms. Here its cell has 63 O, 28 Hf, 32 H, Ru and 14 C in all, on 1.19 nm², which makes 0.84 of the added species per nm². This is one patch of 1.2 nm² of one glass, whose sites differ from each other and from other patches'.", "definition": "A binding energy is the energy that takes one electron out of that atom's core shell, with the other electrons relaxed and the nuclei held, as in the main line of an X-ray photoelectron spectrum (XPS). It counts from the clean face's vacuum level, with the substrate's own lines held where they are on the clean face, as spectra are aligned in practice. A measured spectrum counts from the sample's Fermi level, and so lies several eV lower, so it's the distances between the lines here, the substrate's included, that compare with one. A shift is this line less the other, so that a positive one is a higher binding energy. Its initial-state part is the change in the depth of the shell's Kohn–Sham level without a hole, and its final-state part is the rest, which is negative where the hole is better screened. Satellites, multiplets and vibrations are left out.", "method": "Plane-wave PAW DFT in VASP 6.6.1, in r²SCAN, HSE06 and PBEsol, all on that one structure, with a cutoff of 450 eV, real-space projectors, Gaussian smearing of 0.05 eV, the Γ point, and the Coulomb kernel cut off across the vacuum. The PAW files are O, Hf_sv_GW, H, Ru and C. Each energy is the difference of two self-consistent total energies, with and without the hole (ΔSCF). The hole is spherical and has no spin, and the rest of the core is frozen. The runs have no spin. The electron leaves the slab. Our own classical correction turns the thin slab, with a hole in every cell, into a thick solid with one hole. It treats the hole as a charge in a layered dielectric (after Komsa and Pasquarello, Phys. Rev. Lett. 110, 095505, 2013), whose permittivity is the slab's own answer to a field in r²SCAN. With a hole the bands' fillings are held, with few or no empty bands, so VASP's warnings of too few bands and of their order are expected. The energy is minimised until a step gains under 3 meV, or for at most 16 steps (twice, if those still gain over 30), in PBEsol from the ground state's orbitals, and then in each other functional from the last one's. That aims at the state which grows out of the ground state, though where the hole pulls an empty level down, electrons can drift into it. Charges are Bader's, from critic2, and count the hole's own. They're only a rough guide to a shift, since a hole makes its atom's basin swell, and the border between two atoms of one element moves easily. So a species' gain of Bader electrons overstates what the hole draws from the slab, most of all where its atom is bonded to the surface. A bond here is a distance within about 0.4 Å of the sum of two covalent radii.", "scale": "The calculation gives only differences, so each functional is made to match one measured line of each element, which no shift depends on: Ru 3d5/2 at 280 eV from the Fermi level in ruthenium (as given by the X-Ray Data Booklet), with HSE06 made to match r²SCAN on RuCp2 gas instead; C 1s at 290.84 eV in CH4 gas (as given by Wang and Chong, 2025); Hf 4f7/2 at 14.2 eV from the Fermi level in hafnium (as given by the X-Ray Data Booklet), with HSE06 made to match r²SCAN on HfCl4 gas instead; O 1s at 539.9 eV in H2O gas (as given by Ozaki et al., 2016). ", "known_errors": "Our lab check was on OH, water and small molecules on oxides, half of them on TiO₂. r²SCAN missed 14 measured shifts between two lines of one element in one sample by 0.30 eV on average, or 11% of their mean size (HSE06 by 0.31 eV and PBEsol by 0.29 eV), and by 1.1 at most, and had the right sign in 14 of the 14 of 0.2 eV or more. It missed 4 distances between lines of unlike elements by 0.34 eV on average, or 0.16% (HSE06 by 0.26 eV and PBEsol by 0.53 eV), and by 0.5 at most. That met our own marks. It had no case like this one, with such a species on this sort of substrate, so these values' errors may be larger. A transition metal's own line in a compound is less sure: r²SCAN missed 6 measured shifts of Ti, Cr, Fe and Co between gases by 0.45 eV on average, or 18% (HSE06 by 0.30 eV). The scale of Ru and Hf is set in a metallic crystal, and carries over to other materials less well. On such scales r²SCAN's binding energies of gases were off from measurements by -0.1 to +0.1 eV for Sn, -1.2 to -0.3 eV for Ti, -1.1 to -0.3 eV for Cr, +0.3 to +0.4 eV for Fe and +0.2 to +0.9 eV for Co (at most 0.3%), and no other element was tested. A distance between such a line and another element's has that error too, and shifts between like compounds should be surer. On the molecules by which we chose the PAW files, r²SCAN's shifts differed on average from those of all-electron PySCF, whose whole core relaxes, by 0.34 eV for Ru (5%; 3 molecules; 0.07 eV in the final-state part alone), 0.05 eV for C (1%; 10 molecules; 0.03 eV in the final-state part alone), 0.04 eV for Hf (2%; 3 molecules; 0.25 eV in the final-state part alone) and 0.03 eV for O (2%; 8 molecules; 0.05 eV in the final-state part alone). In tests on a few insulators and semiconductors, a line moved by 0.03 eV on average and 0.16 at most with the holes twice as far apart, at the same coverage (21 holes, in PBEsol); by 0.03 eV on average and 0.10 at most with a thicker slab (9 holes, in PBEsol); by 0.01 eV on average and 0.08 at most with a finer k-mesh (15 holes, in PBEsol); by 0.03 eV on average and 0.13 at most with a cutoff of 600 eV and exact projectors (9 holes, in r²SCAN). Between our thin slabs of one compound, the distance of the substrate's own lines from each other varies by up to about 0.4 eV (0.7 in SrTiO₃). No shift of a surface species from a free molecule was checked against measurements, and such a one also has the error of the face's vacuum level. The lines are for this coverage, and include the field of the species in the other cells. In three PBEsol tests outside metals, a quarter of the coverage moved a line by 0.14 to 0.37 eV, or 14 to 27% of the species' change to the vacuum level. A line also depends on its structure: bonds 0.02 Å shorter moved one molecule's Hf 4f by 0.22 eV.", "substrate": {"about": "Its own lines are of a hole on one atom near the clean slab's middle, which is only 6 Å under its outermost atoms, moved by their initial-state shifts to the mean of that element's atoms there.", "binding_energy_eV": {"Hf 4f7/2": {"r²SCAN": 20.53, "HSE06": 20.5, "PBEsol": 20.19}, "O 1s": {"r²SCAN": 534.35, "HSE06": 534.35, "PBEsol": 534.51}}, "standard_deviation_of_those_atoms'_levels_in_r²SCAN_eV": {"Hf": 0.2, "O": 0.3}, "electronic_permittivity_in_the_slab's_middle_in_r²SCAN": 4.4, "change_of_the_vacuum_level_from_the_clean_face's_in_r²SCAN_eV": -0.07}, "lines": [{"line": "Ru 3d5/2", "atom": "Ru1", "which_is": "Ru in Ru(EtCp)2 (which has no bond to the surface), bonded to 10 C", "atoms_like_it_with_itself": 1, "bond_lengths_ang": {"C": "2.17 to 2.20"}, "height_over_the_clean_face's_outermost_heavy_atom_ang": 1.0, "binding_energy_eV": {"r²SCAN": 284.91, "HSE06": 284.91, "PBEsol": 284.78}, "shifts": [{"from": "free Ru(EtCp)2's Ru bonded to 10 C", "eV": {"r²SCAN": -0.58, "HSE06": -0.57, "PBEsol": -0.65}, "initial-state_part_in_r²SCAN_eV": 0.35, "final-state_part_in_r²SCAN_eV": -0.93}], "in_r²SCAN": {"bader_charge_without_and_with_the_hole_e": [0.56, 0.35], "species'_gain_of_bader_electrons_with_the_hole": 0.08, "correction_for_the_hole's_images_already_included_eV": 3.07}}, {"line": "C 1s", "atom": "C2", "which_is": "C in Ru(EtCp)2 (which has no bond to the surface), bonded to H, 2 C and Ru", "atoms_like_it_with_itself": 8, "bond_lengths_ang": {"H": [1.08], "C": [1.43, 1.43], "Ru": [2.19]}, "height_over_the_clean_face's_outermost_heavy_atom_ang": 1.6, "binding_energy_eV": {"r²SCAN": 289.15, "HSE06": 289.25, "PBEsol": 289.22}, "shifts": [{"from": "free Ru(EtCp)2's C bonded to H, 2 C and Ru (the one at 289.77 eV in r²SCAN, 1.43, 1.43 and 2.18 Å from its heavy neighbours)", "eV": {"r²SCAN": -0.61, "HSE06": -0.6, "PBEsol": -0.68}, "initial-state_part_in_r²SCAN_eV": 0.26, "final-state_part_in_r²SCAN_eV": -0.87}], "in_r²SCAN": {"bader_charge_without_and_with_the_hole_e": [-0.15, -1.22], "species'_gain_of_bader_electrons_with_the_hole": 0.07, "range_of_the_like_atoms'_initial-state_shifts_from_this_one_eV": [-0.05, 0.12], "correction_for_the_hole's_images_already_included_eV": 3.1}}, {"line": "C 1s", "atom": "C3", "which_is": "C in Ru(EtCp)2 (which has no bond to the surface), bonded to 3 C and Ru", "atoms_like_it_with_itself": 2, "bond_lengths_ang": {"C": [1.43, 1.43, 1.49], "Ru": [2.2]}, "height_over_the_clean_face's_outermost_heavy_atom_ang": 0.5, "binding_energy_eV": {"r²SCAN": 289.29, "HSE06": 289.39, "PBEsol": 289.39}, "shifts": [{"from": "free Ru(EtCp)2's C bonded to 3 C and Ru", "eV": {"r²SCAN": -0.66, "HSE06": -0.67, "PBEsol": -0.74}, "initial-state_part_in_r²SCAN_eV": 0.23, "final-state_part_in_r²SCAN_eV": -0.89}], "in_r²SCAN": {"bader_charge_without_and_with_the_hole_e": [-0.05, -1.19], "species'_gain_of_bader_electrons_with_the_hole": 0.07, "correction_for_the_hole's_images_already_included_eV": 3.05}}, {"line": "C 1s", "atom": "C4", "which_is": "C in Ru(EtCp)2 (which has no bond to the surface), bonded to 3 H and C", "atoms_like_it_with_itself": 2, "bond_lengths_ang": {"H": [1.09, 1.09, 1.09], "C": [1.52]}, "height_over_the_clean_face's_outermost_heavy_atom_ang": 0.6, "binding_energy_eV": {"r²SCAN": 289.15, "HSE06": 289.18, "PBEsol": 289.1}, "shifts": [{"from": "free Ru(EtCp)2's C bonded to 3 H and C", "eV": {"r²SCAN": -1.12, "HSE06": -1.11, "PBEsol": -1.19}, "initial-state_part_in_r²SCAN_eV": -0.14, "final-state_part_in_r²SCAN_eV": -0.98}], "in_r²SCAN": {"bader_charge_without_and_with_the_hole_e": [0.04, -1.1], "species'_gain_of_bader_electrons_with_the_hole": 0.06, "range_of_the_like_atoms'_initial-state_shifts_from_this_one_eV": [0.0, 0.11], "correction_for_the_hole's_images_already_included_eV": 3.03}}, {"line": "C 1s", "atom": "C5", "which_is": "C in Ru(EtCp)2 (which has no bond to the surface), bonded to 2 H and 2 C", "atoms_like_it_with_itself": 2, "bond_lengths_ang": {"H": [1.09, 1.09], "C": [1.49, 1.53]}, "height_over_the_clean_face's_outermost_heavy_atom_ang": 1.3, "binding_energy_eV": {"r²SCAN": 289.69, "HSE06": 289.72, "PBEsol": 289.66}, "shifts": [{"from": "free Ru(EtCp)2's C bonded to 2 H and 2 C", "eV": {"r²SCAN": -0.74, "HSE06": -0.74, "PBEsol": -0.81}, "initial-state_part_in_r²SCAN_eV": 0.06, "final-state_part_in_r²SCAN_eV": -0.8}], "in_r²SCAN": {"bader_charge_without_and_with_the_hole_e": [0.08, -1.07], "species'_gain_of_bader_electrons_with_the_hole": 0.06, "correction_for_the_hole's_images_already_included_eV": 3.1}}], "agreement_of_the_functionals": {"shifts_whose_sign_they_agree_on": 5, "shifts_whose_sign_they_disagree_on": 0, "their_mean_span": "0.07 eV, or 10% of the shifts' mean size"}, "structure": {"about": "In Å, with z along the outward normal. The atoms with lines are numbered, and the rest of the species and the slab's nearest atoms follow.", "cell_ang": [[11.045, 0.0, 0.0], [-0.301, 10.819, 0.0], [0.0, 0.0, 27.0]], "atoms": ["Ru1 0.00 0.00 0.00", "C2 -1.44 -1.57 0.52", "C3 1.17 1.78 -0.53", "C4 0.43 -3.81 -0.42", "C5 1.51 2.99 0.28", "C 0.06 1.65 -1.43", "C 2.52 3.87 -0.45", "C 1.97 0.61 -0.69", "C 1.38 -0.23 -1.68", "C 0.18 0.41 -2.13", "H -0.73 2.39 -1.55", "H 0.60 3.56 0.48", "H 1.92 2.68 1.25", "H 3.45 3.32 -0.64", "H 2.77 4.76 0.13", "H 2.13 4.18 -1.42", "H 2.88 0.39 -0.14", "H 1.76 -1.18 -2.02", "H -0.49 0.06 -2.89", "C -0.17 -1.88 1.12", "C 0.65 -3.11 0.92", "C 0.14 -0.80 2.01", "C -0.91 0.16 1.98", "C -1.90 -0.32 1.05", "H -1.96 -2.18 -0.20", "H 1.70 -2.86 1.05", "H 0.41 -3.81 1.73", "H 0.65 -3.13 -1.24", "H -0.59 -4.17 -0.53", "H 1.09 -4.68 -0.51", "H 1.04 -0.74 2.61", "H -0.97 1.07 2.55", "H -2.84 0.16 0.84", "H -2.45 0.01 -1.39", "O -1.83 -1.04 -4.43", "H -2.77 2.18 -0.50", "H -6.69 1.20 -1.85", "H -1.97 -3.97 -2.55", "H -2.33 4.22 -1.96", "O -0.12 1.83 -4.77", "H -5.20 4.03 -1.54", "O 1.07 3.94 -3.89", "O -1.75 4.73 -2.55", "O -1.87 -3.03 -2.83", "O -2.50 2.40 -3.68", "O -3.44 2.63 -1.03", "O -5.40 3.57 -2.35", "O -3.24 -0.07 -1.94", "O 0.46 -1.17 -5.25", "O 1.53 -3.20 -4.11", "Hf -0.97 3.79 -4.14", "O -6.00 0.66 -2.26", "Hf -0.91 0.23 -5.92", "O 3.94 -5.10 -3.65", "Hf -0.49 -2.78 -4.38", "O -7.63 2.15 -3.69", "H -2.59 1.96 -4.61"]}, "run_times": ["the ground state of a slab in VASP, in PBEsol and then r²SCAN and then HSE06, with its answer to a field (138 atoms): 2,805 s on 16 vCPUs (Intel Xeon).", "a core hole of a slab in VASP, in PBEsol and then r²SCAN and then HSE06, 5 runs (138 atoms): 1,531 to 2,222 s each on 16 vCPUs (AMD EPYC, Intel Xeon)."]}